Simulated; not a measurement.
{"formula": "Cs3Re2OCl10", "space_group": "I4/mmm", "property": "band gap and magnetic moments under pressure", "method": {"name": "r²SCAN+rVV10, from cells of slightly less and more volume with the shape and atoms relaxed, at 0 K", "program": "dft", "known_error": "In our tests of r²SCAN on nine mostly stiff crystals without moments, the gap's dE/d ln V was on average 1.0 eV from the measured one and its dE/dP 7 meV per GPa, though a soft crystal's error per GPa can be many times that, and those tests say nothing of a magnet's slopes."}, "notes": ["The slopes leave out spin–orbit coupling, which can change them.", "The remaining notes are on the crystal's structure and ground state.", "Without a U, the gap in r²SCAN+rVV10 of a compound with moments on an open d shell can be several times too narrow.", "The magnetic orders were compared without spin–orbit coupling, which is strong on Re, and can change which is lowest.", "r²SCAN+rVV10 can choose the wrong magnetic order, or give one to a crystal that really has none."], "caution": "Some of these results are doubtful; see the notes after them.", "structure": {"cell": {"a": 7.38, "c": 17.305}, "sites": [["Cs", "2a", 0, 0, 0], ["Cs", "4d", 0, 0.5, 0.25], ["Re", "4e", 0, 0, 0.3938], ["O", "2b", 0, 0, 0.5], ["Cl", "4e", 0, 0, 0.2555], ["Cl", "16m", 0.2257, 0.2257, 0.3891]], "relaxed_in": "r²SCAN+rVV10", "starting_structure": "a measured one from the Crystallography Open Database"}, "values": {"gap_slope_with_pressure_meV_per_GPa": -25.2, "gap_slope_with_log_volume_eV": 0.46, "least_direct_gap_slope_with_log_volume_eV": 0.45, "log_moment_slope_with_log_volume": 0.15, "hydrostatic_bulk_modulus_GPa": 18.1}, "ground_state": {"method": "r²SCAN+rVV10", "program": "dft", "energy_above_hull_meV_per_atom": 45, "band_gap_eV": 0.3, "band_gap_with_spin_orbit_eV": 0.31, "magnetic_order": "antiferromagnetic"}, "notes_on_the_results": {"notes": ["With 1% less and more volume (steps of 0.01 in ln V), and the shape and atoms relaxed, in the same magnetic order, the pressure changes by +0.19 and −0.18 GPa, which is a bulk modulus of 18.1 GPa. Each 1% of volume changes a by 0.38% and c by 0.25%.", "The r²SCAN+rVV10 gap changes by −5 meV when squeezed and by +4 meV when stretched, so dE/d ln V is 0.46 eV and dE/dP is −25.2 meV per GPa.", "The gap stays direct, so the least direct gap has nearly the same slope.", "The integral of the spin density's size, which is 0.28 μB per atom, changes by −0.15% when squeezed and by +0.15% when stretched, so d ln m/d ln V is 0.15.", "A slope of under 1 eV in the volume is within the method's error, so even its sign is unsure.", "The remaining notes are on the crystal's structure and ground state.", "A distortion to a lower symmetry shifts atoms by up to 0.03 Å, which is averaged out in the structure that is given.", "The ground state's band edges weren't searched for again with spin–orbit coupling, so its gap with that may be too wide."]}, "run_times": {"this_property": ["r²SCAN+rVV10 relaxation in a fixed cell, 6 runs (32 atoms, 48 k-points, spin-polarised): from 49 s (1 step) to 2.5 min (8 steps) on 16 vCPUs (AMD EPYC), summing to 11 min.", "r²SCAN+rVV10 single point with band energies, 3 runs (32 atoms, 48 k-points, spin-polarised): from 79 s (bands at 33 k-points) to 2.3 min (bands at 65 k-points) on 16 vCPUs (AMD EPYC), summing to 5.0 min.", "Together these used 4.3 vCPU-hours."]}}